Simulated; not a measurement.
{"material": "amorphous Si₉₀H₁₀ at 2.313 g/cm³", "family": "covalent amorphous films", "design": {"base": "Si", "second": "H", "second_percent": 10, "third": null, "third_percent": 0, "fourth": null, "fourth_percent": 0, "packing": 101}, "nominal_atomic_percent": {"H": 10.0, "Si": 90.0}, "method": "One cell of this glass, which learned potentials quenched from the melt and DFT then relaxed. One cell's values scatter about the glass's. Springs hindered gas molecules from forming while it was hot, and where there is Si they also hinder any O from bonding to C or H. The density is an input. So fast a quench leaves far more dangling bonds than a real film has, and the composition may really crystallise or unmix. VASP then calculated the cells in r²SCAN+rVV10 at one k-point, without spin. A cell counts as relaxed if no force is over 0.15 eV/Å. A learned potential proposes how the ions follow a strain or a field, and directions in which it slides are pinned. That can leave one cell's modulus a fifth too high. The moduli are Voigt's averages, an upper bound. Neighbours are counted within 0.4 Å of the sum of their covalent radii but not across four-membered rings, and their means are over the atoms other than hydrogen. The mean bond length averages each kind of bond's median, and leaves out bonds to hydrogen. The formation energy is from the elements' crystals and molecules, whose runs had their own cutoff and k-meshes, with no correction. The electrons' responses are plain r²SCAN's. The spectrum is of independent electrons on a finer mesh, with the empty bands raised by HSE06's shift. The index is at 633 nm, from ε∞ in a finite field, with that spectrum's dispersion. A defect's absorption can pull a cell's index below √ε∞.", "check_against_measurements": {"summary": "Against measurements on deposited films, at their measured densities, this method's mean error, and its root-mean-square error in a change, were: Young's modulus 15% high and 31% (9 cases, and 4 with no value); index 31% high and 76% (10 cases, and 7 with no value); dielectric constant κ 4% low and 23% (13 cases, and 1 with no value). Over amorphous materials of all sorts, they were 1% high and 2% for 50 bond lengths, and 1% high and 13% for 53 coordination numbers. The index did no better than predicting no change. No formation energy or thermal conductivity was compared.", "properties": {"Young's modulus": {"bar": "missed, with an error in a change of 31%, against a bar of 22% and 143% for predicting no change", "least_change_taken_as_resolved": "37%"}, "dielectric constant κ": {"bar": "missed, with an error in a change of 23%, against a bar of 15% and 40% for predicting no change", "least_change_taken_as_resolved": "27%"}, "mean bond length": {"bar": "missed, with an error in a change of 2.7% among films, against a bar of 2% and 22% for predicting no change", "least_change_taken_as_resolved": "4%"}, "mean coordination number": {"bar": "missed, with an error in a change of 13% (15% among films), against a bar of 10% and 69% for predicting no change", "least_change_taken_as_resolved": "17%"}}, "failed": {"refractive index": "an error in a change of 76%, against a bar of 3.5% and 18% for predicting no change"}}, "atoms_in_the_cell": {"H": 12, "Si": 99}, "density_g_per_cm3": 2.313, "youngs_modulus_gpa": 105.779, "mean_coordination": 4.0, "mean_bond_length_angstrom": 2.338, "formation_energy_ev_per_atom": 0.231, "pressure_gpa": 2.292, "bulk_modulus_gpa": 75.03, "shear_modulus_gpa": 41.809, "failures": [], "structure_from_the_learned_potential": {"cubic_cell_side_angstrom": 12.609, "positions_angstrom": {"H": [[1.43, 2.03, 6.026], [0.895, 8.378, 5.821], [11.657, 1.55, 6.02], [2.825, 11.833, 5.568], [3.201, 10.49, 3.659], [0.773, 11.456, 6.571], [12.034, 7.65, 7.666], [2.095, 11.456, 2.353], [4.389, 3.456, 4.613], [0.612, 10.855, 4.821], [2.895, 1.269, 4.187], [4.013, 0.069, 3.028]], "Si": [[3.642, 4.318, 11.315], [5.22, 3.197, 5.836], [3.844, 4.51, 2.824], [10.169, 8.998, 1.5], [7.268, 6.139, 3.941], [11.999, 6.644, 8.772], [5.833, 11.024, 5.244], [8.543, 0.075, 7.968], [2.133, 7.432, 11.949], [2.603, 4.461, 0.854], [6.664, 12.348, 9.387], [9.3, 10.942, 11.016], [10.303, 7.413, 12.417], [9.893, 0.27, 9.813], [3.9, 2.146, 10.565], [0.775, 7.385, 2.824], [11.168, 4.043, 1.805], [12.507, 0.608, 3.181], [5.572, 5.638, 11.071], [12.08, 10.95, 3.881], [12.058, 0.109, 9.066], [0.404, 1.829, 12.301], [3.886, 7.846, 5.145], [3.703, 11.209, 12.239], [6.911, 7.432, 1.958], [4.816, 5.014, 7.288], [3.4, 11.267, 8.647], [0.696, 0.006, 10.979], [5.322, 0.651, 2.656], [6.919, 0.234, 4.216], [4.454, 9.742, 3.906], [1.854, 1.777, 3.269], [10.613, 7.642, 5.451], [0.617, 5.163, 1.962], [7.983, 9.615, 1.901], [10.795, 3.499, 7.36], [9.957, 9.3, 9.364], [2.492, 4.542, 7.389], [4.474, 1.789, 0.137], [2.923, 0.021, 10.471], [2.064, 10.592, 1.148], [7.397, 3.527, 1.399], [12.584, 3.529, 10.774], [1.158, 5.204, 5.609], [7.431, 2.961, 9.004], [4.93, 6.335, 3.73], [11.507, 8.685, 3.366], [1.569, 5.942, 8.91], [10.347, 4.247, 10.854], [11.391, 5.16, 5.684], [8.255, 6.193, 7.873], [8.193, 1.69, 0.012], [9.744, 5.216, 0.277], [8.124, 7.652, 11.585], [6.48, 5.045, 8.94], [0.068, 10.818, 7.703], [5.404, 10.435, 9.331], [4.195, 7.556, 10.865], [7.318, 2.391, 5.192], [2.326, 2.125, 0.994], [8.089, 7.96, 9.296], [7.374, 9.794, 12.256], [3.998, 11.937, 6.481], [1.762, 9.678, 8.876], [5.52, 1.68, 9.031], [9.152, 10.966, 6.534], [7.227, 12.385, 11.674], [5.156, 9.58, 11.464], [11.504, 8.039, 10.538], [4.19, 1.544, 7.122], [8.675, 2.291, 7.126], [1.971, 2.316, 7.391], [1.703, 4.04, 3.701], [0.272, 10.86, 12.355], [10.811, 9.504, 7.167], [5.455, 12.327, 0.546], [10.462, 3.783, 4.004], [2.426, 8.301, 1.459], [8.55, 11.8, 2.933], [4.677, 8.15, 2.191], [3.035, 7.714, 8.777], [8.156, 3.949, 3.623], [7.392, 9.527, 6.15], [12.56, 2.379, 8.61], [10.086, 11.899, 4.65], [10.642, 10.951, 0.307], [10.989, 1.498, 4.688], [10.192, 5.214, 8.74], [1.556, 5.287, 11.084], [11.504, 1.722, 1.421], [4.703, 7.366, 7.226], [8.274, 7.341, 5.687], [9.665, 0.331, 1.19], [6.343, 8.812, 8.063], [0.859, 9.125, 10.953], [1.628, 7.371, 4.993], [9.061, 2.341, 10.603], [5.274, 2.887, 1.984], [7.268, 5.725, 0.247]]}}, "structure_relaxed_by_dft": {"cubic_cell_side_angstrom": 12.609, "positions_angstrom": {"H": [[1.426, 2.01, 5.995], [0.887, 8.351, 5.858], [11.696, 1.531, 6.045], [2.819, 11.849, 5.536], [3.213, 10.444, 3.594], [0.766, 11.598, 6.599], [11.951, 7.7, 7.631], [2.139, 11.53, 2.309], [4.394, 3.417, 4.644], [0.648, 10.845, 4.846], [2.937, 1.261, 4.196], [4.014, 12.568, 3.118]], "Si": [[3.6, 4.363, 11.316], [5.233, 3.194, 5.868], [3.83, 4.451, 2.872], [10.168, 9.021, 1.481], [7.259, 6.126, 3.914], [11.964, 6.687, 8.725], [5.82, 10.979, 5.22], [8.516, 0.074, 7.983], [2.097, 7.445, 11.936], [2.664, 4.46, 0.878], [6.635, 12.356, 9.395], [9.301, 10.909, 11.021], [10.283, 7.447, 12.381], [9.845, 0.261, 9.852], [3.948, 2.168, 10.633], [0.799, 7.361, 2.834], [11.152, 4.056, 1.808], [12.518, 0.607, 3.181], [5.577, 5.648, 11.099], [12.109, 10.954, 3.906], [12.023, 0.091, 9.104], [0.4, 1.875, 12.296], [3.917, 7.849, 5.112], [3.695, 11.196, 12.2], [6.945, 7.38, 1.897], [4.814, 5.033, 7.3], [3.399, 11.302, 8.636], [0.713, 0.035, 10.991], [5.303, 0.581, 2.722], [6.942, 0.203, 4.259], [4.486, 9.712, 3.81], [1.884, 1.75, 3.277], [10.612, 7.661, 5.435], [0.642, 5.135, 1.945], [7.967, 9.633, 1.917], [10.802, 3.495, 7.372], [9.969, 9.338, 9.318], [2.503, 4.506, 7.422], [4.474, 1.723, 0.192], [2.935, 0.066, 10.465], [2.081, 10.597, 1.15], [7.351, 3.435, 1.449], [12.586, 3.574, 10.759], [1.194, 5.194, 5.632], [7.432, 2.974, 9.018], [4.906, 6.298, 3.71], [11.531, 8.697, 3.338], [1.533, 6.002, 8.814], [10.337, 4.261, 10.856], [11.417, 5.183, 5.699], [8.247, 6.225, 7.882], [8.178, 1.664, 0.052], [9.733, 5.257, 0.271], [8.075, 7.682, 11.615], [6.475, 5.061, 8.966], [0.059, 10.855, 7.676], [5.392, 10.432, 9.31], [4.163, 7.55, 10.843], [7.329, 2.369, 5.219], [2.327, 2.134, 1.0], [8.104, 7.997, 9.316], [7.358, 9.817, 12.261], [3.998, 11.926, 6.453], [1.754, 9.715, 8.848], [5.505, 1.699, 9.04], [9.137, 10.985, 6.516], [7.195, 12.389, 11.686], [5.147, 9.569, 11.443], [11.511, 8.072, 10.519], [4.184, 1.535, 7.123], [8.68, 2.296, 7.15], [1.955, 2.282, 7.372], [1.679, 4.006, 3.725], [0.283, 10.88, 12.36], [10.816, 9.529, 7.123], [5.435, 12.267, 0.6], [10.473, 3.799, 4.02], [2.44, 8.287, 1.455], [8.563, 11.795, 2.929], [4.706, 8.071, 2.127], [3.038, 7.749, 8.73], [8.161, 3.922, 3.632], [7.401, 9.511, 6.107], [12.56, 2.36, 8.619], [10.103, 11.923, 4.651], [10.658, 10.968, 0.309], [11.02, 1.517, 4.708], [10.179, 5.224, 8.735], [1.548, 5.351, 10.974], [11.505, 1.735, 1.425], [4.726, 7.385, 7.201], [8.263, 7.321, 5.676], [9.681, 0.326, 1.196], [6.375, 8.833, 8.044], [0.869, 9.159, 10.934], [1.648, 7.369, 5.012], [9.037, 2.349, 10.637], [5.242, 2.808, 2.062], [7.278, 5.609, 0.293]]}}, "run_times": ["melt and quenches on learned NEPs in LAMMPS, and an anneal on PET-MAD-S 1.6, 6 runs (105 to 111 atoms): 2,386 to 4,616 s each on 4 vCPUs (AMD EPYC, Intel Xeon).", "r²SCAN+rVV10 relaxation in VASP, 6 runs (105 to 111 atoms): 187 to 644 s each on 16 vCPUs (AMD EPYC, Intel Xeon).", "r²SCAN response to a field in VASP, with no result: 55 s on 16 vCPUs (AMD EPYC).", "r²SCAN+rVV10 elastic constants in VASP, 6 runs (105 to 111 atoms): 444 to 885 s each on 16 vCPUs (AMD EPYC, Intel Xeon).", "HSE06 levels in VASP, 4 runs (105 to 111 atoms): 54 to 102 s each on 16 vCPUs (AMD EPYC, Intel Xeon).", "r²SCAN optical spectrum in VASP, 4 runs (105 to 111 atoms): 185 to 271 s each on 16 vCPUs (AMD EPYC, Intel Xeon).", "r²SCAN response to a field in VASP, 3 runs (105 to 111 atoms): 607 to 800 s each on 16 vCPUs (Intel Xeon).", "r²SCAN+rVV10 force constants in VASP, 3 runs (105 to 111 atoms): 320 to 567 s each on 16 vCPUs (AMD EPYC, Intel Xeon)."]}